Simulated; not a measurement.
{"film": "amorphous In–Ga–Zn oxide (In:Ga:Zn = 2:1:1)", "defect": "an added water molecule", "series": "Water molecules in amorphous In–Ga–Zn oxide (In:Ga:Zn = 2:1:1), from site to site", "method": "Plane-wave PAW DFT in our DFT code, at the one k-point (¼, ¼, ¼) and at the film's own fixed lattice. r²SCAN found the structures, with the middle of a smooth cutoff at 330 eV in the searches and then at 540 eV. HSE06, DD-PBE0 and HISS are single points at those structures, at 510 eV. DD-PBE0 has 1/ε∞ = 0.267 of exact exchange, by the film's calculated ε∞, and HISS is a double range-separated hybrid. An even number of electrons was relaxed without spin, and then tested for a lower magnetic state in r²SCAN, but not in the hybrids. \"HSE06, relaxed\" is no single point, but has each structure converged again in HSE06. At each charge DFT relaxed starting structures about the site. Where a first round of those gave a form of the wanted sort, with an even number of electrons, a learned potential proposed more. The lowest form of that sort was taken, which needn't be the lowest in the cell. Where hops were searched, it then settled, step by step, into any lower minimum that it reaches with its charge kept, either over less than 0.2 eV or, if that minimum is no hop away, by a way no higher than its lowest hop. The film wasn't annealed about it. Only the neutral molecule was searched, whole or split into two hydroxyls. For those, each H in turn was also tried on every O within 6 Å of the chosen one, so they needn't be neighbours. The first starts lay within about 3.5 Å of the chosen O, and were followed wherever they relaxed to. No dispersion correction was added, which would lower a molecule's energy in the film. Its turning and rattling are treated as harmonic vibrations, which is crude in a wide void. A formation energy counts from the free molecule at rest. The edges are from a 2×2×2 mesh through Γ. Electrons that spread over more than a quarter of the atoms are the band's, and give no value. Atoms' charges and spins, lengths and harmonic wavenumbers are r²SCAN's, the last with all but the defect's own atoms held. A free energy adds the ideal gases, those atoms' modes and an O₂'s spin states, less the chosen O's three modes for each O of the film that those atoms include or replace, and no other change in the film's vibrations or edges. To see whether the glass itself had relaxed, each of r²SCAN's forms was undone and relaxed, which can miss a gain. A form one hop away wasn't, and may include one. It's the end of a hop that was recorded, and others may end lower. In, Ga and Zn count as bonded to O, F or N within 2.65, 2.35 and 2.5 Å, and to Cl within 0.35 more. Two anions are bonded within 2.1 Å, or 2.3 with Cl. A metal's count of O leaves out an added O₂. Its bond to O is broken or made if it passes that length by 0.15 Å on both sides. Coordinates are in Å from the middle of the defect's anions, or from the O that has most of a lone hole, as are a form's distances to the chosen site and to other forms. The film's change leaves out any atom that is added or taken out, with its bonds.", "film's_making": "The film is modelled by 8 cubic, periodic and stoichiometric cells of 171 atoms, with no surface and no hydrogen of their own. A learned potential cooled each from a melt, at 10 K/ps from 1,900 to 700 K, at no pressure. r²SCAN relaxed the cells to zero pressure, though a cube keeps a shear stress of about 1 GPa, and aged them: it put a vacancy (neutral, and +2) or a proton at each O, or a hydride beside each metal atom, relaxed, undid that and relaxed again, and kept any form that was over 0.04 eV lower with no O–O or metal–metal bond. A wider search can still find lower ones. A sputtered or ALD film isn't made so, and its structure may differ.", "known_errors": "At 30 sites of ten such defects in three compositions, r²SCAN's search was repeated with up to twice the starts and other random shakes. Of their 55 forms, 51 kept their energy within 0.05 eV. The other four differed by 0.3 to 0.5 eV (20 to 35% of r²SCAN's mean gap), two each way, so a search can miss a lower form. In cells four times as large, relaxed again in r²SCAN at the lower cutoff and with no new search, 55 formation energies moved by 0.13 eV, and 39 levels by 0.12 (root mean squares; both about 9% of that gap). Those of charged added O, of two holes and of two trapped electrons moved by up to 0.5. At the same structures, 16 r²SCAN levels differed in VASP by 0.04 eV, and 47 formation energies by 0.08 (root mean squares; 3 and 6% of that gap).", "lab_check": "No energy or level of this defect in an amorphous film was compared with a measurement, so those and their trends with composition are unchecked. In crystals, the enthalpies of making Zn(OH)₂, GaOOH and In(OH)₃ from their metals' oxides and water vapour were compared with measured ones, at 298 K and with r²SCAN's harmonic modes. HSE06's were 20% off (0.14 eV for each H₂O; a root mean square), within our bar of 0.2 eV, DD-PBE0's 19%, HISS's 18% and r²SCAN's 6%. HSE06's changes between metals were off by 97% of the measured changes (0.2 eV), which misses our bar of 50%, mostly as it binds GaOOH's water too weakly. The other hybrids' were about as far off, and r²SCAN's by 25%.", "cell": {"atoms": "In36 Ga18 Zn18 O99", "side_Å": 13.11, "film's_density_g/cm³": 6.1}, "site": "cell 7, site 144, an O that was chosen beside its cell's widest void", "cell's_gap_eV": {"r²SCAN": 1.35, "HSE06": 2.47, "DD-PBE0": 3.33, "HISS": 3.39, "HSE06, relaxed": 2.51}, "charges": [{"charge": "0", "starting_structures": "177", "it_is": "two hydroxyls", "its_anions": [{"atom": "O", "its_metals_(and_how_many_O_each_has)": "In at 2.14 Å (6 O), In at 2.14 Å (5 O)", "Bader_charge_e": -1.3}, {"atom": "O", "its_metals_(and_how_many_O_each_has)": "Zn at 2.06 Å (4 O), In at 2.12 Å (5 O)", "Bader_charge_e": -1.26}], "hydrogen": [{"nearest_O_Å": 0.975, "next_O_Å": 2.3, "between_those_O_Å": 3.19, "nearest_O's_metals": "Zn at 2.06 Å (4 O), In at 2.12 Å (5 O)", "other_H_Å": 2.159, "Bader_charge_e": 0.61}, {"nearest_O_Å": 0.996, "next_O_Å": 1.58, "between_those_O_Å": 2.56, "nearest_O's_metals": "In at 2.14 Å (6 O), In at 2.14 Å (5 O)", "other_H_Å": 2.159, "Bader_charge_e": 0.62}], "from_the_chosen_site_Å": 3.81, "film's_change": {"furthest_move": "O by 0.82 Å", "move_over_0.5_Å": "3 O, 1 Ga, 1 Zn and 1 In", "bonds_broken": "3 In–O, 1 Ga–O and 1 Zn–O", "bonds_made": "3 In–O, 2 Ga–O and 1 Zn–O"}, "atoms_within_3.5_Å_xyz": "H -0.08 -0.25 -0.20; O -0.71 -0.57 -0.90; O 0.71 0.57 0.90; H 1.19 0.00 1.52; In -1.02 1.23 1.92; In -0.33 0.79 -2.50; O 1.24 1.84 -1.66; Zn 2.11 1.80 0.01; In -0.63 -2.69 -0.57; O 0.28 -2.52 1.40; O -2.95 0.75 1.38; Zn -3.30 0.76 -0.57; O -2.24 1.45 -2.16", "its_own_atoms'_wavenumbers_cm⁻¹": [3597, 3070, 1236, 949, 940, 655, 501, 453, 415, 299, 245, 181], "formation_energy_eV": {"r²SCAN": -1.21, "HSE06": -0.84, "DD-PBE0": -0.87, "HISS": -0.88, "HSE06, relaxed": -0.85}, "to_add_for_a_free_energy_eV": {"against": "0.01 bar of H₂O"}, "lowest_form_of_the_other_sort": {"it_is": "a whole molecule", "its_anions": [{"atom": "O", "its_metals_(and_how_many_O_each_has)": "Zn at 2.08 Å (5 O), In at 2.43 Å (6 O)", "Bader_charge_e": -1.29}], "hydrogen": [{"nearest_O_Å": 0.98, "next_O_Å": 1.78, "between_those_O_Å": 2.53, "nearest_O's_metals": "Zn at 2.08 Å (5 O), In at 2.43 Å (6 O)", "other_H_Å": 1.615, "Bader_charge_e": 0.62}, {"nearest_O_Å": 1.046, "next_O_Å": 1.45, "between_those_O_Å": 2.49, "nearest_O's_metals": "Zn at 2.08 Å (5 O), In at 2.43 Å (6 O)", "other_H_Å": 1.615, "Bader_charge_e": 0.64}], "from_the_chosen_site_Å": 2.33, "film's_change": {"furthest_move": "O by 0.43 Å"}, "atoms_within_3.5_Å_xyz": "O 0.00 0.00 0.00; H 0.17 -0.44 0.86; H -1.02 -0.13 -0.19; Zn 0.61 1.94 -0.41; In 2.26 -0.79 -0.43; O -2.47 -0.17 -0.33; O 1.34 -1.71 1.31; O -0.84 1.98 -1.70; O 1.52 2.10 1.27; O 2.36 1.04 -1.61; O 1.43 -1.23 -2.50; O -0.83 -2.76 -1.55; O -1.62 -2.46 1.49; O -1.30 1.77 2.53; In -2.38 0.76 -2.29; In -2.94 1.05 1.41", "its_own_atoms'_wavenumbers_cm⁻¹": [3434, 2212, 1647, 1088, 880, 593, 381, 338, 205], "formation_energy_eV": {"r²SCAN": -0.67, "HSE06": -0.38, "DD-PBE0": -0.4, "HISS": -0.49, "HSE06, relaxed": -0.37}, "to_add_for_a_free_energy_eV": {"against": "0.01 bar of H₂O", "100 °C": 0.82}}}], "two_hydroxyls_over_the_whole_molecule_eV": {"r²SCAN": -0.53, "HSE06": -0.47, "DD-PBE0": -0.46, "HISS": -0.38, "HSE06, relaxed": -0.48}, "note_on_the_runs": "A run of rough relaxations has up to four, with the time of all and the steps of the longest.", "run_times": ["rough r²SCAN relaxations of a search, in our DFT code, 48 runs (171 to 174 atoms): 91 to 2,146 s each on 4 vCPUs (AMD EPYC, Intel Xeon).", "relaxations with a learned potential, and not DFT (174 atoms): 8 s on one shared H100.", "r²SCAN relaxation and single point, in our DFT code, 3 runs (171 to 174 atoms): 381 to 1,240 s each on 8 vCPUs (Intel Xeon).", "single points in HSE06, DD-PBE0, HISS, with the search for lower states, in our DFT code, 2 runs (174 atoms): 62 to 69 s each on one H100.", "HSE06 relaxation and single point, in our DFT code, 2 runs (174 atoms): 24 to 26 s each on one H100.", "r²SCAN force constants by finite differences, in our DFT code, 3 runs (171 to 174 atoms): 415 to 1,547 s each on 8 vCPUs (AMD EPYC, Intel Xeon).", "the molecule H₂O in each method, with its modes, in our DFT code (3 atoms): 161 s on 8 vCPUs (AMD EPYC).", "rough r²SCAN relaxations of a search, in our DFT code (171 atoms): 77 s on 8 vCPUs (AMD EPYC).", "r²SCAN relaxation and single point, in our DFT code (171 atoms): 12 s on one H200.", "single points in HSE06, DD-PBE0, HISS, with the search for lower states, in our DFT code (171 atoms): 38 s on one H200.", "HSE06 relaxation and single point, in our DFT code (171 atoms): 22 s on one H200.", "single points in r²SCAN, HSE06, DD-PBE0, HISS, with the search for lower states, in our DFT code (171 atoms): 121 s on one H200.", "single points in HSE06, with the search for lower states, in our DFT code (171 atoms): 41 s on one H200."]}